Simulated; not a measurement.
{"material": "amorphous SiO₂/largely crystalline HfO₂ with an oxide layer of 50% B and 50% Ce", "family": "dipole layers between amorphous silica and largely crystalline hafnia", "design": {"dopant": "B", "codopant": "Ce", "share": 50}, "added_cations_1e14_per_cm2": {"B": 3.63, "Ce": 3.63}, "method": "Learned potentials made this structure. NEP89 quenched the two films, and PET-MAD relaxed them, and then, with every mass set to 25 u, melted the middle of the stack at 5000 K, held it at 3200 K for 4.5 ps, cooled it to 1400 K in 9 ps and then to 100 K, and relaxed it. r²SCAN at 500 eV (PAW, Γ point, dipole correction) then relaxed it for up to 12 steps, towards 0.12 eV/Å. Atoms tagged 0 stayed where the potentials put them, and those tagged 2 moved as one body. The undoped stacks' and crystalline oxides' values were calculated beforehand in the DFT code, with the same PAW files. A threshold shift is the vacuum step of a blank, which is the same stack with a layer of HfO₂, less this stack's.", "check_against_measurements": "This method missed its check: for six elements, differences between mean shifts were 0.32 V off, where 0.25 was allowed and predicting no change gives 0.44. That supports a large change's direction, and not its size. The other quantities are unchecked. No measured shift was compared for B. No measured shift was compared for Ce.", "limits": "There is no silicon channel, gate metal or fixed charge, and the layer was put at the interface by hand. The potentials have no explicit long-range electrostatics. PET-MAD's energies favour large dipoles more than r²SCAN's do, so it probably exaggerates differences between layers. The slab's free faces can set its gap. The melt's height is fixed by an assumed volume for each oxide, which the added thickness mostly repeats.", "note": "This is one small glass. Its step scatters from glass to glass by 0.6 to 1.2 V, depending on the layer, so only the mean of many is a prediction. A state's shares are as the DFT code divides it among the atoms, and another division would give other shares.", "zero_of_the_shifts": "The blank only adds HfO₂ to HfO₂, which should shift nothing, yet its vacuum step lies 0.26 ± 0.05 V from that of the stack with no layer, for an unknown cause. So the zero of these shifts is unsure by about that much, and those from the blank were mostly more negative than the measured ones.", "threshold_shift_of_all_cells_V": {"mean": -0.518, "standard_error": 0.064, "cells": 124, "mean_from_the_stack_with_no_layer": -0.257}, "r2SCAN": {"vacuum_step_hafnia_less_silica_eV": -1.806, "slab_gap_eV": 1.871, "highest_filled_state_shares": {"O": 0.94, "Si": 0.02, "Hf": 0.01, "B": 0.01, "Ce": 0.02}, "lowest_empty_state_shares": {"O": 0.03, "Si": 0.0, "Hf": 0.0, "B": 0.0, "Ce": 0.97}, "threshold_shift_V": 0.146, "largest_force_left_eV_per_angstrom": 1.093, "dopants": {"B": {"effective_coordination_number": 3.13, "oxygen_bond_angstrom": 1.392, "share_of_its_oxygens_on_Si": 0.54, "share_of_its_oxygens_on_Hf": 0.23}, "Ce": {"effective_coordination_number": 4.31, "oxygen_bond_angstrom": 2.195, "share_of_its_oxygens_on_Si": 0.29, "share_of_its_oxygens_on_Hf": 0.62}}, "Si_O_Si_bridges": 41, "oxygens_on_one_Si": 14, "O_O_bonds": 0}, "structure_from_the_learned_potentials": {"cell_angstrom": [10.5, 10.5, 29.0], "elements": "O O O O O O Si O O O O Si O Si O O O O O O Si Si O O O Si O O Si Si O O Si O O O Si Si O O O Si O Si O Si O O O O O Si Si Si O O Si Si O Si O Si O Si O O O Si O O O Si O Hf Hf O O Hf O Hf Hf O O Hf O O Hf O O O O O Hf Hf Hf O O O O O O Hf O Hf O O O Hf O Hf O Hf Hf Hf O O Hf O O O O O O Hf O O O O O O O O Hf O O O Hf Hf O O Hf Hf O O O O O O O O O B O B O B Ce O O O Ce Ce Ce O O B", "tags": "0111001010010010101010111001010000101100101101000110011100100100110111011222112211222222211111112221222212221112211111212111122211211221212221111111111111111111111111", "positions_angstrom": [[5.513, 0.102, 5.467], [9.495, 0.559, 9.576], [0.698, 6.284, 12.982], [6.538, 7.091, 10.079], [1.048, 9.253, 6.23], [4.401, 6.578, 8.355], [4.334, 3.29, 9.558], [0.268, 1.223, 5.426], [0.728, 2.709, 14.793], [9.171, 1.807, 7.412], [7.974, 6.078, 5.298], [3.503, 0.075, 14.05], [6.774, 4.021, 6.276], [9.333, 6.546, 8.039], [8.348, 1.002, 11.789], [2.059, 8.61, 8.544], [8.356, 8.999, 10.692], [5.366, 3.629, 8.358], [9.199, 6.698, 9.632], [2.837, 3.448, 8.917], [5.236, 7.619, 9.284], [8.251, 4.642, 6.076], [4.592, 4.4, 10.718], [8.285, 6.757, 12.038], [4.515, 3.838, 13.447], [6.03, 10.327, 8.481], [4.247, 4.987, 6.313], [6.7, 0.281, 9.876], [10.263, 1.562, 8.564], [2.57, 8.693, 10.083], [8.074, 7.434, 7.485], [4.642, 2.486, 6.059], [9.298, 1.867, 5.792], [9.106, 3.44, 5.354], [6.96, 9.636, 17.807], [2.879, 0.58, 5.966], [7.863, 1.792, 13.114], [1.643, 6.168, 11.682], [4.71, 0.629, 7.94], [7.489, 8.835, 5.371], [3.59, 0.861, 12.641], [4.408, 0.924, 6.35], [1.683, 7.615, 10.91], [3.104, 1.15, 11.144], [7.22, 0.104, 7.427], [4.442, 4.955, 12.213], [5.75, 8.758, 8.244], [9.016, 5.047, 7.466], [2.831, 7.26, 6.41], [1.953, 2.314, 11.121], [2.505, 10.254, 10.539], [1.318, 0.357, 6.346], [1.547, 7.996, 7.137], [1.573, 3.446, 10.002], [3.169, 5.947, 12.276], [1.347, 4.925, 10.647], [7.268, 7.373, 6.051], [4.265, 6.544, 6.733], [5.861, 7.544, 16.485], [5.257, 3.793, 6.745], [1.049, 0.831, 7.883], [7.02, 8.648, 16.524], [5.643, 7.14, 6.091], [7.098, 10.354, 5.816], [4.341, 1.83, 10.3], [4.14, 8.268, 10.281], [0.276, 7.023, 7.419], [8.227, 0.097, 10.474], [7.163, 9.597, 15.197], [0.23, 2.95, 9.253], [8.124, 0.929, 5.154], [8.069, 7.41, 10.601], [9.733, 0.264, 17.85], [0.435, 1.864, 23.415], [0.435, 7.119, 23.414], [5.688, 3.018, 23.837], [0.332, 7.132, 16.176], [10.189, 8.991, 16.885], [9.189, 8.269, 23.838], [9.186, 9.704, 22.31], [7.464, 0.208, 19.35], [9.082, 9.882, 20.249], [2.18, 8.267, 23.84], [7.435, 7.121, 23.419], [7.434, 0.615, 21.829], [3.934, 0.615, 21.827], [2.185, 4.453, 22.317], [5.686, 8.268, 23.846], [9.186, 5.827, 23.787], [5.545, 4.6, 20.141], [5.759, 10.071, 20.236], [5.046, 3.777, 17.29], [5.003, 5.772, 16.502], [4.184, 1.852, 16.776], [3.965, 0.135, 19.671], [2.592, 9.249, 13.859], [7.438, 3.341, 22.022], [3.935, 5.866, 21.832], [0.438, 5.858, 21.834], [0.811, 1.916, 19.095], [0.437, 3.332, 22.025], [3.934, 7.117, 23.418], [5.682, 0.577, 23.784], [2.184, 9.702, 22.309], [6.1, 1.633, 16.277], [0.435, 8.582, 22.015], [2.188, 5.825, 23.788], [5.687, 4.458, 22.313], [0.593, 8.718, 18.678], [0.336, 0.099, 19.618], [0.618, 10.188, 15.698], [5.685, 9.706, 22.314], [9.189, 4.456, 22.316], [7.384, 5.868, 19.702], [8.475, 7.886, 16.586], [0.625, 5.704, 18.477], [0.288, 3.831, 19.262], [9.162, 4.474, 20.225], [2.183, 3.014, 23.845], [3.911, 5.825, 18.308], [3.936, 3.34, 22.028], [6.081, 7.301, 19.887], [2.208, 4.22, 20.134], [3.931, 3.866, 19.085], [3.531, 6.014, 15.29], [9.184, 0.574, 23.782], [3.936, 8.589, 22.029], [0.434, 0.608, 21.83], [3.251, 0.097, 17.64], [2.585, 2.967, 17.392], [7.434, 5.867, 21.834], [2.262, 7.343, 20.393], [4.132, 6.981, 19.893], [9.186, 3.016, 23.842], [5.683, 5.826, 23.786], [7.535, 2.042, 18.711], [7.436, 1.871, 23.411], [0.433, 7.068, 19.88], [7.434, 8.589, 22.028], [2.184, 0.572, 23.781], [3.934, 1.867, 23.413], [9.423, 5.864, 17.078], [8.958, 6.965, 19.143], [3.963, 8.721, 18.711], [4.953, 10.014, 14.549], [7.457, 3.335, 12.91], [9.12, 1.796, 14.217], [5.79, 5.614, 12.926], [7.413, 5.26, 17.734], [3.092, 1.168, 15.211], [2.829, 8.43, 16.597], [3.322, 9.168, 17.556], [6.137, 4.666, 15.139], [5.587, 4.608, 13.906], [6.658, 0.884, 13.69], [10.204, 2.639, 13.905], [2.076, 7.411, 14.768], [4.474, 1.906, 18.985], [10.16, 3.479, 12.847], [8.92, 5.105, 15.315], [0.9, 1.648, 16.529], [8.842, 5.111, 13.207], [7.368, 3.127, 16.888], [9.805, 3.748, 17.471], [2.166, 10.086, 20.275], [6.271, 10.37, 14.5]]}, "structure_after_r2SCAN": {"cell_angstrom": [10.5, 10.5, 29.0], "elements": "O O O O O O Si O O O O Si O Si O O O O O O Si Si O O O Si O O Si Si O O Si O O O Si Si O O O Si O Si O Si O O O O O Si Si Si O O Si Si O Si O Si O Si O O O Si O O O Si O Hf Hf O O Hf O Hf Hf O O Hf O O Hf O O O O O Hf Hf Hf O O O O O O Hf O Hf O O O Hf O Hf O Hf Hf Hf O O Hf O O O O O O Hf O O O O O O O O Hf O O O Hf Hf O O Hf Hf O O O O O O O O O B O B O B Ce O O O Ce Ce Ce O O B", "tags": "0111001010010010101010111001010000101100101101000110011100100100110111011222112211222222211111112221222212221112211111212111122211211221212221111111111111111111111111", "positions_angstrom": [[5.513, 0.102, 5.467], [9.477, 0.602, 9.609], [0.742, 6.222, 12.955], [6.539, 7.092, 10.085], [1.048, 9.253, 6.23], [4.401, 6.578, 8.355], [4.332, 3.288, 9.557], [0.268, 1.223, 5.426], [0.435, 2.531, 14.632], [9.171, 1.807, 7.412], [7.974, 6.078, 5.298], [3.3, -0.244, 13.955], [6.774, 4.021, 6.276], [9.333, 6.546, 8.039], [8.271, 1.006, 11.817], [2.059, 8.61, 8.544], [8.368, 9.01, 10.653], [5.366, 3.629, 8.358], [9.18, 6.676, 9.639], [2.837, 3.448, 8.917], [5.235, 7.621, 9.282], [8.251, 4.642, 6.076], [4.579, 4.446, 10.667], [8.264, 6.834, 12.07], [4.402, 3.523, 13.21], [6.03, 10.327, 8.481], [4.247, 4.987, 6.313], [6.687, 0.29, 9.879], [10.263, 1.562, 8.564], [2.576, 8.682, 10.074], [8.074, 7.434, 7.485], [4.642, 2.486, 6.059], [9.298, 1.867, 5.792], [9.106, 3.44, 5.354], [6.659, 9.167, 17.676], [2.879, 0.58, 5.966], [7.537, 1.506, 13.186], [1.686, 6.127, 11.654], [4.71, 0.629, 7.94], [7.489, 8.835, 5.371], [3.544, 0.65, 12.62], [4.408, 0.924, 6.35], [1.721, 7.564, 10.884], [3.094, 1.109, 11.146], [7.22, 0.104, 7.427], [4.429, 4.83, 12.223], [5.75, 8.758, 8.244], [9.016, 5.047, 7.466], [2.831, 7.26, 6.41], [1.951, 2.284, 11.132], [2.478, 10.251, 10.476], [1.318, 0.357, 6.346], [1.547, 7.996, 7.137], [1.586, 3.412, 10.001], [3.206, 5.902, 12.315], [1.375, 4.882, 10.653], [7.268, 7.373, 6.051], [4.265, 6.544, 6.733], [5.742, 7.0, 16.345], [5.257, 3.793, 6.745], [1.049, 0.831, 7.883], [6.831, 8.169, 16.422], [5.643, 7.14, 6.091], [7.098, 10.354, 5.816], [4.336, 1.836, 10.337], [4.15, 8.281, 10.281], [0.276, 7.023, 7.419], [8.208, 0.109, 10.479], [6.942, 9.091, 15.074], [0.237, 2.945, 9.253], [8.124, 0.929, 5.154], [8.069, 7.425, 10.59], [9.373, -0.253, 17.826], [0.31, 1.362, 23.298], [0.311, 6.617, 23.297], [5.564, 2.515, 23.72], [0.187, 6.75, 16.097], [10.037, 8.61, 16.765], [9.065, 7.766, 23.721], [9.062, 9.202, 22.193], [7.391, -0.314, 19.173], [8.972, 9.347, 20.161], [2.056, 7.764, 23.723], [7.31, 6.618, 23.302], [7.31, 0.113, 21.712], [3.81, 0.112, 21.71], [2.061, 3.951, 22.2], [5.561, 7.766, 23.729], [9.061, 5.324, 23.67], [5.477, 4.053, 20.041], [5.663, 9.584, 20.118], [4.901, 3.257, 17.207], [4.914, 5.206, 16.341], [4.041, 1.387, 16.679], [3.87, -0.345, 19.571], [2.38, 8.96, 13.698], [7.314, 2.839, 21.905], [3.811, 5.364, 21.715], [0.314, 5.355, 21.717], [0.576, 1.45, 18.904], [0.312, 2.83, 21.908], [3.81, 6.615, 23.301], [5.558, 0.075, 23.667], [2.06, 9.2, 22.192], [5.945, 1.148, 16.14], [0.311, 8.079, 21.898], [2.064, 5.322, 23.671], [5.562, 3.955, 22.196], [0.465, 8.3, 18.548], [0.194, -0.358, 19.514], [0.411, 9.904, 15.635], [5.56, 9.203, 22.197], [9.065, 3.953, 22.199], [7.253, 5.349, 19.587], [8.323, 7.493, 16.516], [0.506, 5.28, 18.405], [0.189, 3.391, 19.147], [9.038, 3.974, 20.096], [2.059, 2.512, 23.728], [3.852, 5.336, 18.212], [3.811, 2.838, 21.911], [5.952, 6.77, 19.825], [2.087, 3.711, 20.022], [3.85, 3.398, 19.024], [3.398, 5.527, 15.231], [9.06, 0.072, 23.665], [3.812, 8.086, 21.912], [0.31, 0.106, 21.713], [3.232, -0.366, 17.52], [2.398, 2.501, 17.285], [7.31, 5.365, 21.717], [2.122, 6.838, 20.304], [4.002, 6.544, 19.754], [9.061, 2.514, 23.725], [5.559, 5.324, 23.67], [7.349, 1.554, 18.615], [7.311, 1.369, 23.294], [0.297, 6.674, 19.787], [7.31, 8.086, 21.91], [2.06, 0.07, 23.664], [3.81, 1.365, 23.296], [9.324, 5.481, 17.009], [8.82, 6.458, 18.99], [3.828, 8.232, 18.596], [4.707, 9.646, 14.554], [6.837, 2.99, 13.129], [8.71, 1.732, 14.363], [5.876, 5.255, 12.913], [7.263, 4.747, 17.612], [2.856, 0.841, 15.122], [2.636, 8.036, 16.496], [3.216, 8.723, 17.447], [6.022, 4.03, 15.033], [5.722, 3.874, 13.669], [6.478, 0.358, 13.574], [9.793, 2.575, 13.918], [2.008, 7.03, 14.667], [4.303, 1.44, 18.907], [9.586, 3.381, 12.849], [8.76, 4.853, 15.197], [0.717, 1.395, 16.347], [8.313, 5.064, 13.198], [7.264, 2.618, 16.775], [9.714, 3.328, 17.316], [2.04, 9.634, 20.149], [6.044, 9.904, 14.441]]}, "run_times": ["melt and quench of 2 cells with the learned potential PET-MAD, 64 runs (166 atoms): 3,548 to 6,232 s each on 4 vCPUs (AMD EPYC, Intel Xeon).", "r²SCAN relaxation, 127 runs (166 atoms): 503 to 9,206 s each on 16 vCPUs (AMD EPYC, Intel Xeon).", "HSE06 single point, 4 runs (166 atoms): 653 to 1,732 s each on 16 vCPUs (AMD EPYC, Intel Xeon)."]}